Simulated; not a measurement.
{"formula": "NiMn5(PO4)6", "space_group": "R3", "property": "band gap and magnetic moments under pressure", "method": {"name": "r²SCAN+U (U = 2.4 eV on Ni and 1.7 eV on Mn), from cells of slightly less and more volume with the shape and atoms relaxed, at 0 K", "program": "dft", "known_error": "In our tests of r²SCAN on nine mostly stiff crystals without moments, the gap's dE/d ln V was on average 1.0 eV from the measured one and its dE/dP 7 meV per GPa, though a soft crystal's error per GPa can be many times that, and those tests say nothing of a magnet's slopes."}, "notes": ["The remaining notes are on the crystal's structure and ground state.", "In our tests on oxides, the gap in r²SCAN with a U missed measured ones by 0.5 eV on average, and was about as often too wide as too narrow.", "r²SCAN+U can choose the wrong magnetic order, or give one to a crystal that really has none."], "caution": "Some of these results are doubtful; see the notes after them.", "values": {"gap_slope_with_pressure_meV_per_GPa": null, "gap_slope_with_log_volume_eV": null, "least_direct_gap_slope_with_log_volume_eV": null, "log_moment_slope_with_log_volume": 0.35, "hydrostatic_bulk_modulus_GPa": 101}, "structure": {"cell": {"a": 8.391, "c": 20.745}, "sites": [["Ni", "3a", 0, 0, 0.0023], ["Mn", "3a", 0, 0, 0.1402], ["Mn", "3a", 0, 0, 0.2856], ["Mn", "3a", 0, 0, 0.4991], ["Mn", "3a", 0, 0, 0.6413], ["Mn", "3a", 0, 0, 0.7867], ["P", "9b", 0.0049, 0.7172, 0.3941], ["P", "9b", 0.0009, 0.2912, 0.8941], ["O", "9b", 0.0172, 0.8171, 0.3309], ["O", "9b", 0.0094, 0.1949, 0.8322], ["O", "9b", -0.0105, 0.1687, 0.559], ["O", "9b", 0.0457, 0.8411, 0.0694], ["O", "9b", 0.1445, 0.4495, 0.622], ["O", "9b", 0.1325, 0.629, 0.1199], ["O", "9b", 0.1856, 0.479, 0.8896], ["O", "9b", 0.1699, 0.6808, 0.3894]], "relaxed_in": "r²SCAN+U (U = 2.4 eV on Ni and 1.7 eV on Mn)", "starting_structure": "a calculated one from the Materials Project"}, "ground_state": {"method": "r²SCAN+U", "program": "dft", "energy_above_hull_meV_per_atom": 61, "band_gap_eV": 0.61, "magnetic_order": "ferrimagnetic", "kind_of_order_is_decided_in_this_method": false}, "notes_on_the_results": {"notes": ["With 2% less and more volume (steps of 0.02 in ln V), and the shape and atoms relaxed, in the same magnetic order, the pressure changes by +1.88 and −2.15 GPa, which is a bulk modulus of 101 GPa. Each 1% of volume changes a by 0.41% and c by 0.18%.", "The r²SCAN+U gap changes by +109 meV when squeezed and by −79 meV when stretched. Those make no single slope. The squeezed side alone gives a dE/d ln V of −5.44 eV and the stretched side −3.97, and neither counts as a result.", "The least direct gap changes by +98 meV when squeezed and by −73 meV when stretched. Those make no single slope. The squeezed side alone gives a dE/d ln V of −4.89 eV and the stretched side −3.63, and neither counts as a result.", "The integral of the spin density's size, which is 0.61 μB per atom, changes by −0.59% when squeezed and by +0.81% when stretched, so d ln m/d ln V is 0.35. The net moment doesn't change.", "The remaining notes are on the crystal's structure and ground state.", "The magnetic order is undecided, since the lowest states are too close to rank with confidence."]}, "run_times": {"this_property": ["r²SCAN+U relaxation in a fixed cell, 7 runs (36 atoms, 98 k-points, spin-polarised): from 71 s (4 steps) to 2.3 min (7 steps) on 16 vCPUs (AMD EPYC), summing to 13 min.", "r²SCAN+U single point with band energies, 3 runs (36 atoms, 98 k-points, spin-polarised): from 42 s (bands at 17 k-points) to 70 s (bands at 35 k-points) on 16 vCPUs (AMD EPYC), summing to 2.7 min.", "Together these used 4.0 vCPU-hours."]}}